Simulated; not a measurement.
{"material": "amorphous SiO₂/largely crystalline HfO₂ with an oxide layer of 50% Mg and 50% W", "family": "dipole layers between amorphous silica and largely crystalline hafnia", "design": {"dopant": "Mg", "codopant": "W", "share": 50}, "added_cations_1e14_per_cm2": {"Mg": 3.63, "W": 3.63}, "method": "Learned potentials made this structure. NEP89 quenched the two films, and PET-MAD relaxed them, and then, with every mass set to 25 u, melted the middle of the stack at 5000 K, held it at 3200 K for 4.5 ps, cooled it to 1400 K in 9 ps and then to 100 K, and relaxed it. r²SCAN at 500 eV (PAW, Γ point, dipole correction) then relaxed it for up to 12 steps, towards 0.12 eV/Å. Atoms tagged 0 stayed where the potentials put them, and those tagged 2 moved as one body. The undoped stacks' and crystalline oxides' values were calculated beforehand in the DFT code, with the same PAW files. A threshold shift is the vacuum step of a blank, which is the same stack with a layer of HfO₂, less this stack's.", "check_against_measurements": "This method missed its check: for six elements, differences between mean shifts were 0.32 V off, where 0.25 was allowed and predicting no change gives 0.44. That supports a large change's direction, and not its size. The other quantities are unchecked. No measured shift was compared for W.", "limits": "There is no silicon channel, gate metal or fixed charge, and the layer was put at the interface by hand. The potentials have no explicit long-range electrostatics. PET-MAD's energies favour large dipoles more than r²SCAN's do, so it probably exaggerates differences between layers. The slab's free faces can set its gap. The melt's height is fixed by an assumed volume for each oxide, which the added thickness mostly repeats.", "note": "This is one small glass. Its step scatters from glass to glass by 0.6 to 1.2 V, depending on the layer, so only the mean of many is a prediction. A state's shares are as the DFT code divides it among the atoms, and another division would give other shares.", "zero_of_the_shifts": "The blank only adds HfO₂ to HfO₂, which should shift nothing, yet its vacuum step lies 0.26 ± 0.05 V from that of the stack with no layer, for an unknown cause. So the zero of these shifts is unsure by about that much, and those from the blank were mostly more negative than the measured ones. This layer's mean shift is negative from the blank and positive from the stack with no layer, so the calculation doesn't show which way it moves a threshold.", "threshold_shift_of_all_cells_V": {"mean": -0.218, "standard_error": 0.084, "cells": 128, "mean_from_the_stack_with_no_layer": 0.047}, "r2SCAN": {"vacuum_step_hafnia_less_silica_eV": -2.257, "slab_gap_eV": 2.823, "highest_filled_state_shares": {"O": 0.95, "Si": 0.04, "Hf": 0.0, "W": 0.0, "Mg": 0.01}, "lowest_empty_state_shares": {"O": 0.41, "Si": 0.01, "Hf": 0.03, "W": 0.55, "Mg": 0.0}, "threshold_shift_V": 0.466, "largest_force_left_eV_per_angstrom": 0.094, "dopants": {"Mg": {"effective_coordination_number": 4.24, "oxygen_bond_angstrom": 2.03, "share_of_its_oxygens_on_Si": 0.38, "share_of_its_oxygens_on_Hf": 0.38}, "W": {"effective_coordination_number": 4.29, "oxygen_bond_angstrom": 1.819, "share_of_its_oxygens_on_Si": 0.17, "share_of_its_oxygens_on_Hf": 0.61}}, "Si_O_Si_bridges": 43, "oxygens_on_one_Si": 10, "O_O_bonds": 0}, "structure_from_the_learned_potentials": {"cell_angstrom": [10.5, 10.5, 30.0], "elements": "O O Si O Si O Si O O O O Si O Si O O Si O O O O O O Si O O O O Si O O O Si Si Si O O Si O O Si O Si O O Si Si O O Si O Si Si O Si Si O O O O O O O O O O O Si O O Si Si Hf O O Hf O Hf Hf O O O O O O Hf O Hf O O O O O Hf Hf O Hf Hf O O Hf Hf O O Hf Hf Hf O O Hf O Hf O O O O O O Hf Hf O O O Hf O Hf O O O O O O O O O O O O Hf O O O Hf Hf O O O W Mg O O O O Mg O O O W W Mg O O O O Mg W O O", "tags": "111000110001001010101111110011110111101001001100010100001011100110110101222222112212222211212222122111211211212111222212121211211121111121121121111111111111111111111111", "positions_angstrom": [[7.057, 4.685, 10.91], [3.345, 5.806, 10.274], [0.527, 6.335, 11.18], [10.055, 2.446, 9.28], [4.059, 4.326, 6.33], [10.076, 6.903, 8.122], [3.322, 6.407, 11.804], [8.09, 1.325, 12.948], [9.13, 8.247, 6.243], [6.52, 6.773, 8.085], [8.006, 0.011, 6.175], [4.569, 8.977, 10.839], [5.602, 4.932, 6.264], [1.937, 6.441, 6.022], [1.112, 7.4, 10.074], [5.473, 0.71, 6.912], [2.563, 3.81, 16.958], [7.048, 4.171, 8.317], [2.821, 5.073, 16.019], [9.766, 10.467, 8.028], [8.868, 0.436, 10.504], [5.532, 7.923, 10.121], [3.626, 9.67, 9.717], [3.034, 0.68, 9.711], [4.817, 3.818, 9.809], [9.766, 7.02, 11.902], [3.003, 5.303, 5.484], [2.064, 6.485, 7.647], [8.911, 0.21, 12.095], [3.37, 3.725, 18.391], [2.063, 3.528, 9.658], [4.314, 5.638, 12.826], [3.913, 1.186, 6.756], [8.339, 7.742, 11.684], [6.439, 3.732, 9.824], [5.505, 10.202, 11.445], [1.753, 6.199, 12.246], [9.46, 9.825, 6.538], [7.199, 7.069, 12.581], [7.665, 1.368, 8.37], [1.809, 9.397, 6.279], [8.096, 7.873, 10.09], [6.841, 5.403, 7.261], [6.835, 9.361, 8.288], [8.378, 9.216, 12.453], [0.545, 3.381, 10.243], [6.793, 7.977, 9.144], [0.389, 10.054, 5.754], [3.007, 0.001, 6.047], [5.402, 1.353, 11.297], [3.948, 2.685, 6.038], [3.408, 4.431, 9.402], [1.074, 7.456, 8.482], [0.328, 6.162, 5.717], [9.141, 1.09, 9.044], [9.542, 6.713, 6.595], [5.54, 1.985, 12.793], [3.537, 4.511, 7.811], [3.914, 1.574, 10.732], [6.496, 2.138, 10.391], [0.066, 4.917, 10.506], [3.166, 1.264, 8.202], [1.465, 8.93, 7.842], [0.634, 2.651, 11.699], [3.697, 8.021, 11.823], [2.218, 7.992, 5.517], [10.45, 0.238, 12.551], [6.915, 2.198, 13.626], [8.254, 5.712, 6.482], [1.598, 0.617, 10.476], [6.946, 0.243, 7.418], [1.176, 1.139, 11.983], [9.834, 8.883, 24.079], [2.83, 2.385, 22.51], [8.079, 4.789, 24.505], [8.083, 0.975, 22.99], [9.828, 2.388, 22.507], [4.581, 0.975, 22.993], [4.713, 5.24, 19.264], [8.073, 1.72, 20.695], [2.83, 7.633, 22.493], [1.082, 10.027, 24.511], [5.402, 1.487, 17.829], [8.085, 10.032, 24.511], [9.832, 5.106, 22.691], [6.333, 8.884, 24.083], [6.331, 10.36, 22.701], [1.084, 6.221, 22.973], [6.204, 6.072, 14.844], [9.686, 6.572, 18.898], [4.579, 10.031, 24.516], [1.087, 8.933, 20.087], [9.837, 7.634, 22.491], [2.832, 3.639, 24.091], [6.331, 3.642, 24.087], [8.08, 2.346, 24.462], [2.841, 2.434, 20.272], [9.83, 3.64, 24.089], [9.833, 10.36, 22.695], [5.198, 3.653, 15.837], [2.047, 0.861, 15.173], [7.979, 5.433, 19.053], [4.583, 2.344, 24.467], [1.196, 6.607, 17.342], [6.312, 8.066, 20.458], [1.082, 0.974, 22.989], [10.04, 2.383, 20.358], [8.079, 8.961, 20.655], [1.082, 7.585, 24.449], [9.749, 7.936, 20.408], [1.082, 4.783, 24.507], [0.797, 5.355, 19.033], [2.977, 2.421, 16.197], [4.506, 8.971, 20.336], [6.332, 5.107, 22.685], [8.085, 7.591, 24.444], [6.327, 2.386, 22.506], [2.834, 5.104, 22.693], [2.829, 7.78, 20.372], [8.083, 6.224, 22.971], [4.11, 0.493, 15.415], [4.583, 4.788, 24.507], [8.141, 6.348, 20.892], [2.832, 8.882, 24.081], [2.801, 0.889, 18.886], [9.887, 2.526, 16.983], [1.078, 2.34, 24.464], [4.578, 6.489, 20.896], [6.506, 4.012, 19.201], [9.42, 3.9, 19.032], [6.334, 7.637, 22.492], [1.374, 10.081, 16.528], [0.936, 6.485, 20.846], [1.214, 3.694, 20.246], [8.352, 0.895, 17.145], [1.126, 1.226, 20.92], [4.586, 7.59, 24.444], [8.412, 3.439, 16.057], [6.172, 2.482, 20.466], [2.832, 10.358, 22.697], [2.967, 8.601, 18.22], [4.704, 1.159, 20.706], [4.582, 6.223, 22.972], [1.243, 10.232, 18.474], [0.976, 3.843, 17.41], [0.39, 1.922, 15.487], [8.836, 6.041, 14.702], [5.057, 1.889, 16.125], [4.56, 10.415, 18.984], [7.151, 3.807, 13.795], [6.326, 6.651, 19.086], [2.226, 1.014, 13.195], [7.812, 8.828, 16.0], [4.264, 5.655, 14.827], [4.46, 3.696, 20.661], [6.574, 1.53, 15.11], [9.541, 9.208, 18.379], [2.927, 7.084, 17.061], [8.036, 9.709, 17.526], [7.49, 7.677, 14.4], [4.517, 6.262, 17.423], [6.536, 9.542, 18.53], [7.664, 5.677, 17.08], [2.764, 6.111, 19.212], [6.295, 5.328, 12.507], [7.64, 5.009, 15.402], [10.46, 1.361, 18.609], [3.251, 7.585, 15.426]]}, "structure_after_r2SCAN": {"cell_angstrom": [10.5, 10.5, 30.0], "elements": "O O Si O Si O Si O O O O Si O Si O O Si O O O O O O Si O O O O Si O O O Si Si Si O O Si O O Si O Si O O Si Si O O Si O Si Si O Si Si O O O O O O O O O O O Si O O Si Si Hf O O Hf O Hf Hf O O O O O O Hf O Hf O O O O O Hf Hf O Hf Hf O O Hf Hf O O Hf Hf Hf O O Hf O Hf O O O O O O Hf Hf O O O Hf O Hf O O O O O O O O O O O O Hf O O O Hf Hf O O O W Mg O O O O Mg O O O W W Mg O O O O Mg W O O", "tags": "111000110001001010101111110011110111101001001100010100001011100110110101222222112212222211212222122111211211212111222212121211211121111121121121111111111111111111111111", "positions_angstrom": [[7.094, 4.624, 10.89], [3.372, 5.788, 10.29], [0.561, 6.313, 11.176], [10.055, 2.446, 9.28], [4.059, 4.326, 6.33], [10.076, 6.903, 8.122], [3.336, 6.386, 11.822], [8.105, 1.302, 12.952], [9.13, 8.247, 6.243], [6.52, 6.773, 8.085], [8.006, 0.011, 6.175], [4.578, 8.952, 10.845], [5.602, 4.932, 6.264], [1.937, 6.441, 6.022], [1.147, 7.372, 10.071], [5.473, 0.71, 6.912], [2.615, 3.796, 16.707], [7.048, 4.171, 8.317], [2.837, 5.092, 15.81], [9.766, 10.467, 8.028], [8.869, 0.435, 10.505], [5.562, 7.901, 10.153], [3.664, 9.637, 9.696], [3.04, 0.634, 9.686], [4.822, 3.79, 9.807], [9.8, 7.034, 11.861], [3.003, 5.303, 5.484], [2.064, 6.485, 7.647], [8.933, 0.198, 12.087], [3.448, 3.685, 18.118], [2.075, 3.52, 9.651], [4.348, 5.622, 12.83], [3.913, 1.186, 6.756], [8.383, 7.742, 11.6], [6.442, 3.699, 9.804], [5.499, 10.18, 11.464], [1.77, 6.178, 12.258], [9.46, 9.825, 6.538], [7.21, 7.072, 12.441], [7.665, 1.368, 8.37], [1.809, 9.397, 6.279], [8.147, 7.903, 10.019], [6.841, 5.403, 7.261], [6.835, 9.361, 8.288], [8.403, 9.194, 12.437], [0.568, 3.356, 10.247], [6.793, 7.977, 9.144], [0.389, 10.054, 5.754], [3.007, 0.001, 6.047], [5.386, 1.325, 11.282], [3.948, 2.685, 6.038], [3.419, 4.422, 9.401], [1.074, 7.456, 8.482], [0.328, 6.162, 5.717], [9.141, 1.09, 9.044], [9.542, 6.713, 6.595], [5.532, 1.966, 12.78], [3.537, 4.511, 7.811], [3.895, 1.536, 10.726], [6.482, 2.1, 10.378], [0.086, 4.885, 10.544], [3.166, 1.264, 8.202], [1.465, 8.93, 7.842], [0.709, 2.595, 11.689], [3.7, 8.004, 11.83], [2.218, 7.992, 5.517], [10.473, 0.216, 12.538], [6.922, 2.203, 13.571], [8.254, 5.712, 6.482], [1.589, 0.548, 10.417], [6.946, 0.243, 7.418], [1.217, 1.065, 11.933], [9.888, 8.858, 23.823], [2.884, 2.36, 22.254], [8.133, 4.764, 24.25], [8.137, 0.95, 22.734], [9.882, 2.363, 22.251], [4.635, 0.95, 22.738], [4.783, 5.209, 18.982], [8.128, 1.687, 20.44], [2.884, 7.608, 22.238], [1.136, 10.002, 24.255], [5.581, 1.618, 17.885], [8.139, 10.007, 24.256], [9.886, 5.081, 22.435], [6.387, 8.859, 23.827], [6.385, 10.335, 22.445], [1.138, 6.196, 22.718], [6.372, 6.077, 14.691], [9.735, 6.571, 18.688], [4.633, 10.006, 24.26], [1.15, 8.91, 19.912], [9.891, 7.609, 22.235], [2.886, 3.614, 23.836], [6.385, 3.617, 23.831], [8.134, 2.321, 24.207], [2.902, 2.402, 20.027], [9.884, 3.615, 23.833], [9.887, 10.335, 22.439], [5.271, 3.71, 15.804], [2.23, 0.724, 15.054], [8.044, 5.42, 18.831], [4.637, 2.319, 24.211], [1.197, 6.573, 17.123], [6.382, 8.024, 20.208], [1.136, 0.949, 22.733], [10.098, 2.352, 20.101], [8.132, 8.95, 20.414], [1.136, 7.56, 24.193], [9.809, 7.936, 20.175], [1.136, 4.758, 24.251], [0.828, 5.322, 18.798], [3.098, 2.443, 15.911], [4.571, 8.923, 20.119], [6.386, 5.082, 22.43], [8.139, 7.566, 24.189], [6.381, 2.361, 22.251], [2.888, 5.079, 22.437], [2.895, 7.726, 20.116], [8.137, 6.199, 22.716], [4.259, 0.429, 15.609], [4.637, 4.763, 24.252], [8.163, 6.356, 20.655], [2.886, 8.857, 23.826], [2.877, 0.866, 18.622], [10.018, 2.45, 16.704], [1.132, 2.316, 24.208], [4.642, 6.437, 20.627], [6.59, 4.015, 19.0], [9.494, 3.902, 18.836], [6.388, 7.612, 22.237], [1.443, 9.979, 16.362], [1.004, 6.446, 20.594], [1.286, 3.654, 20.0], [8.422, 0.916, 16.94], [1.185, 1.187, 20.664], [4.64, 7.565, 24.189], [8.683, 3.464, 15.711], [6.22, 2.402, 20.134], [2.886, 10.333, 22.442], [2.989, 8.544, 18.05], [4.722, 1.112, 20.509], [4.636, 6.198, 22.716], [1.308, 10.188, 18.292], [1.047, 3.789, 17.183], [0.583, 1.814, 15.288], [9.009, 6.108, 14.47], [5.127, 1.957, 16.161], [4.619, 10.375, 18.794], [7.167, 3.811, 13.682], [6.389, 6.635, 18.8], [2.332, 0.839, 13.081], [7.896, 8.851, 15.812], [4.48, 5.535, 14.839], [4.528, 3.645, 20.372], [6.586, 1.586, 15.085], [9.609, 9.216, 18.182], [2.925, 7.058, 16.828], [8.105, 9.73, 17.33], [7.587, 7.748, 14.216], [4.566, 6.26, 17.124], [6.588, 9.559, 18.311], [7.843, 5.636, 16.857], [2.824, 6.057, 18.942], [6.297, 5.36, 12.411], [7.847, 5.036, 15.165], [10.547, 1.335, 18.371], [3.194, 7.68, 15.239]]}, "run_times": ["melt and quench of 2 cells with the learned potential PET-MAD, 64 runs (168 atoms): 2,163 to 6,279 s each on 4 vCPUs (AMD EPYC, Intel Xeon).", "r²SCAN relaxation, 128 runs (168 atoms): 108 to 1,215 s each on 16 vCPUs (AMD EPYC, Intel Xeon).", "HSE06 single point, 4 runs (168 atoms): 489 to 774 s each on 16 vCPUs (AMD EPYC)."]}